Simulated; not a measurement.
{"formula": "Yb2MnSe4", "space_group": "Fd-3m", "property": "orbital make-up of the electronic states", "method": {"name": "r²SCAN+rVV10, with Löwdin's projections of the states", "program": "our DFT code", "known_error": "In our tests on 61 crystals, our DFT code and VASP agreed within 0.05 eV on a centre and 1 point on a share nine times in ten, but another choice of orbitals often changes a share by 10 to 60% of itself, and typically moves a centre by 0.1 eV, or by 0.3 for an early metal's d and 0.7 for a metal's p."}, "notes": ["Our DFT code projects the states on free atoms' orbitals, made orthogonal by Löwdin's method, and our own script averages over energy, so counts and shares are approximate.", "A shell's centre is the mean energy of the middle 80% of its filled states, over all its element's atoms, and its marks are the means around their 10% and 90% points. Its count includes its share of the bonds, so a formally empty shell has one too.", "Energies are from the Fermi level, and states are counted down to −12 eV, or −17 for Yb 5d and Se 4p. A shell may have gaps between its marks, so its centre is a mean and needn't be a level. Weight in a distant band can pull a mark far out, and the centre too.", "Densities of states are of both spins, and are converged to about 5%, except beside narrow peaks and in dips. Those at the Fermi level are averaged over about 0.1 eV, so beside a steep edge they take in its tail.", "The rest of the states lies in shells that aren't named, such as most elements' outer s, or in no orbital, as between the atoms. Most metals' empty p shells aren't projected on, so their neighbours' counts and shares take in part of that weight.", "The d shell of Yb is wide enough to take in part of the neighbours' states, so its weight in the filled states and at the Fermi level can be too high.", "These states are calculated without spin–orbit coupling, which would split Se 4p and Yb 4f.", "The remaining notes are on the crystal's structure and ground state.", "r²SCAN binds trivalent Yb too weakly, by about 0.6 eV for each Yb atom beyond its usual error, and divalent YbCl₂ by 0.4, in our tests against measurement. It also puts Yb's filled 4f levels too high, which narrows the gap of a compound of divalent Yb or closes it.", "r²SCAN+rVV10 can give a metal moments that are too large, or that the real one lacks, and can choose the wrong order."], "caution": "The crystal's structure or ground state is in some doubt; see the notes after the results.", "values": {"filled_shells": {"Yb 5d": {"electrons_per_atom": 1.9, "centre_eV": null, "lower_mark_eV": null, "upper_mark_eV": -1.0}, "Yb 4f": {"electrons_per_atom": 13.3, "centre_eV": -1.41, "lower_mark_eV": -2.1, "upper_mark_eV": -0.7}, "Mn 3d": {"electrons_per_atom": 5.3, "centre_eV": -2.76, "lower_mark_eV": -3.7, "upper_mark_eV": -0.9}, "Se 4p": {"electrons_per_atom": 4.7, "centre_eV": -2.02, "lower_mark_eV": -3.6, "upper_mark_eV": -0.6}}, "states_at_the_fermi_level_per_eV_per_atom": 0.58, "mean_states_per_eV_per_atom_in_ranges_from_the_fermi_level": {"−1.5 to 0 eV": 2.03, "−0.3 to 0 eV": 0.44, "0 to 0.3 eV": 0.79, "0 to 1.5 eV": 0.19}, "shares_at_the_fermi_level_percent": {"Yb 4f": 77, "Se 4p": 18, "Yb 5d": 2, "Mn 3d": 2, "the rest": 1}, "states_at_the_fermi_level_per_eV_per_atom_of_its_element": {"Yb 5d": 0.039, "Yb 4f": 1.58, "Mn 3d": 0.073, "Se 4p": 0.18}}, "structure": {"origin_choice": 2, "cell": {"a": 11.393}, "sites": [["Yb", "16c", 0, 0, 0], ["Mn", "8b", 0.375, 0.375, 0.375], ["Se", "32e", 0.2475, 0.2475, 0.2475]], "relaxed_in": "r²SCAN+rVV10", "starting_structure": "a calculated one from the Materials Project"}, "ground_state": {"method": "r²SCAN+rVV10", "program": "our DFT code", "energy_above_hull_meV_per_atom": 76, "magnetic_order": "ferrimagnetic"}, "notes_on_the_results": {"notes": ["Part of Yb 5d lies far down, among the s bands, which pull its lower mark down to −12.2 eV, and can pull its centre too, which comes out at −4.30 eV, so neither is given as a value.", "Within 1.5 eV of the Fermi level the density of states, per eV and atom and averaged over about 0.1 eV, is highest (7.41) at the lower end of that range. Within 1.5 eV of the Fermi level it is lowest (0.000) at +1.30 eV.", "The remaining notes are on the crystal's structure and ground state.", "With an open 4f shell on Yb, the crystal may really have a gap: in our tests r²SCAN left none in NaYbS₂, to which HSE06 gave 2.2 eV.", "Spin–orbit coupling takes the ground state's density of states at the Fermi level from 0.58 to 0.74 per eV per atom. So large a change may come from a sharp peak, and is then unreliable."]}, "run_times": {"this_property": ["Our DFT code, r²SCAN+rVV10 single point with density of states (14 atoms, 6×6×6 k-mesh, 10×10×10 k-mesh for the density of states, spin-polarised): 3.2 min on 16 vCPUs (AMD EPYC)."]}}